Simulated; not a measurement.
{"formula": "Ba3YAl2O8", "space_group": "P2/c", "property": "refractive index and optical absorption", "method": {"name": "r²SCAN by independent particles, moved to HSE06's gap, without excitons, local fields, phonons or spin–orbit coupling", "program": "dft", "known_error": "We have no test on magnets, and in our tests on 54 other crystals with direct gaps over 1.2 eV, it missed the refractive index measured below the gap by 3% on average."}, "notes": ["In a magnet one shift for all transitions is crude, and those within an ion's own shell, which colour many such crystals, are missing.", "The onsets share the error of HSE06's gap. We have no test on such magnets, and in our tests on 44 magnetic insulators of 3d metals HSE06 missed the measured gap by 0.7 eV on average.", "Coordinates of k are in the reciprocal axes of the conventional cell.", "The remaining notes are on the crystal's structure and ground state.", "Where the moments lie on non-metals, the gap in r²SCAN can be far narrower than a hybrid functional's.", "r²SCAN can choose the wrong magnetic order, or give one to a crystal that really has none."], "caution": "The crystal's structure or ground state is in some doubt; see the notes after the results.", "structure": {"cell": {"a": 7.449, "b": 5.87, "c": 10.195, "beta": 94}, "sites": [["Ba", "2e", 0, 0.2235, 0.25], ["Ba", "4g", 0.3308, 0.2516, 0.582], ["Y", "2f", 0.5, 0.251, 0.25], ["Al", "4g", 0.2304, 0.2489, 0.9108], ["O", "4g", 0.0026, 0.2239, 0.6331], ["O", "4g", 0.2789, 0.2526, 0.0824], ["O", "4g", 0.3292, 0.4929, 0.8465], ["O", "4g", 0.3394, 0.0106, 0.8478]], "relaxed_in": "r²SCAN", "starting_structure": "a calculated one from the Alexandria database"}, "values": {"refractive_index_at_long_wavelengths": 1.89, "electronic_permittivity": 3.59, "refractive_index_at_589_nm": 2.03, "refractive_index_at_589_nm_by_polarisation": {"along b": 1.83, "at 11° from a": 1.9, "at 15° from c": 2.33}, "birefringence_at_long_wavelengths": 0.243, "birefringence_at_589_nm": 0.502, "abbe_number": null, "onset_of_direct_absorption_at_1_per_μm_eV": 2.48, "onset_above_band_gap_eV": 0.16, "onset_of_direct_absorption_at_10_per_μm_eV": 2.58, "direct_absorption_at_589_nm_per_μm": 0, "efficiency_of_an_ideal_solar_cell_0.5_μm_thick_by_direct_absorption_percent": 12.1}, "ground_state": {"method": "r²SCAN", "program": "dft", "energy_above_hull_meV_per_atom": 64, "magnetic_order": "ferromagnetic", "kind_of_order_is_decided_in_this_method": false}, "notes_on_the_results": {"notes": ["Every transition is moved up by 1.17 eV, which makes the least direct gap 2.41 eV, as in HSE06. The band gap in HSE06 is 2.32 eV, and without phonons nothing is absorbed between the two.", "The transition across r²SCAN's least direct gap, at a point near k = (0.34, 0, 0.06), is forbidden or nearly so: its Kane energy 2|p|²/m is under 0.01 eV. No transition at that point up to 3.0 eV higher has a mean Kane energy of 1 eV.", "Some polarisation reaches 1 per μm at 2.47 eV, and at 2.74 eV all of them do, a spread of 0.27 eV. The first polarisation lies at 24° from c and the last along b, 90° apart.", "Up to 9 eV, the mean ε₂, smoothed by 0.1 eV, has a peak of 2.0 at 2.7 eV.", "The mean index rises by 0.4192 from 656 to 486 nm, for an Abbe number of 2.5, which doesn't count, since the crystal absorbs at or near those wavelengths.", "Sunlight (AM1.5G) offers 8.6 mA/cm² above the band gap of 2.32 eV, of which a film 500 nm thick on a mirror, with no reflection at its front, absorbs 6.5 by direct transitions. With only the radiative loss of a perfect absorber with that gap, a film's efficiency would be 12.1%.", "The remaining notes are on the crystal's structure and ground state.", "The crystal's relaxation began in space group P-3m1 with 14 atoms in the primitive cell, and didn't keep that symmetry.", "The magnetic order is undecided, since the lowest states are too close to rank with confidence.", "The gap depends on the order: in r²SCAN and on the same k-points, another state, with opposed spins and no net moment, has a gap that is 0.07 eV wider."]}, "run_times": {"this_property": ["HSE06 single point with band energies (28 atoms, 18 k-points, bands at 8 k-points, spin-polarised): 77 s on 16 vCPUs (AMD EPYC).", "r²SCAN single point with independent-particle optics (28 atoms, 90 k-points, 45-point k-mesh for the optics, 228 bands, k·p interpolation between the k-points, spin-polarised): 73 s on 16 vCPUs (AMD EPYC).", "r²SCAN single point with independent-particle optics (28 atoms, 90 k-points, 1 k-point for the optics, 77 empty bands, spin-polarised): 1.8 min on 16 vCPUs (AMD EPYC).", "Together these used 69 vCPU-minutes."]}}